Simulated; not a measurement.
{"formula": "Ta3Ru", "space_group": "Cmcm", "property": "Bader charges", "method": {"name": "r²SCAN, with Bader's analysis of the density", "program": "our DFT code", "known_error": "In our tests on over 100 crystals, our DFT code's and VASP's mean charges of an element differed by 0.01 e in the median, and by about 0.3 e at most, in perchlorates, where our DFT code's match a calculation with all the electrons."}, "notes": ["Sites are numbered by element in the order of the structure's list, and are given only where an element's atoms differ by 0.05 e or more.", "A Bader charge is not an oxidation state: in a salt it's usually smaller, and in an alloy it also counts how the atoms share the space.", "Our own script averages the atoms' charges, and gives any maximum of the density on a bond between two like atoms of a non-metal or metalloid to those atoms.", "Electrons between the atoms, as in an electride, count as an atom's unless the density has a maximum there.", "The values leave out spin–orbit coupling."], "values": {"mean_charges_e": {"Ta": 0.46, "Ru": -1.37}, "charges_of_unlike_sites_e": {"Ta1": 0.06, "Ta2": 0.66}, "mean_basin_volumes_Å3": {"Ta": 15.8, "Ru": 19.5}}, "structure": {"cell": {"a": 6.477, "b": 9.064, "c": 4.553}, "sites": [["Ta", "4c", 0, 0.1224, 0.25], ["Ta", "8g", 0.2462, 0.3754, 0.25], ["Ru", "4c", 0, 0.6254, 0.25]], "relaxed_in": "r²SCAN", "starting_structure": "a calculated one from the Alexandria database"}, "ground_state": {"method": "r²SCAN", "program": "our DFT code", "energy_above_hull_meV_per_atom": 38, "magnetic_order": "none"}, "notes_on_the_results": {"notes": ["The remaining notes are on the crystal's structure and ground state.", "The crystal lies 38 meV per atom above another structure of this formula, one from Alexandria in space group P4/mmm."]}, "run_times": {"this_property": ["Our DFT code, r²SCAN single point with Bader charges (8 atoms, 672 k-points): 77 s on 4 vCPUs (Intel Xeon)."]}}